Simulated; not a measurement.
{"formula": "VIr6Al5", "space_group": "Immm", "property": "relaxed structure and formation energy", "method": {"name": "r²SCAN", "program": "our DFT code", "known_error": "On magnetic metals in our tests, it missed measured formation enthalpies by 0.08 eV per atom and volumes by 2% on average. Its competing phases and elements may have used any of our builds. Put on one zero, their energies agreed within 0.13 meV per atom in nine of ten, but about one magnetic run in fifty ended in another state."}, "notes": ["A learned potential took the relaxation's first steps, and DFT finished it. No distortion of lower symmetry was looked for, except any that an order of spins or orbitals brings, so the crystal may be unstable against one.", "The values with spin–orbit coupling rest on a further run, with no atom moved and the spins started along c. All the others leave it out. In our tests on six compounds, our DFT code and VASP differed by 0.01 eV per atom on average in the coupling's effect on the formation energy.", "The hull is built from a list of measured and predicted phases of these elements, in the same method. Most of those were relaxed by a learned potential and then loosely by DFT, which in a few left the potential's cell as it was.", "In our tests the cohesive energies of 22 transition metals missed by 0.4 eV per atom on average, and a compound carries its elements' errors in proportion.", "The states at the Fermi level are averaged over about 0.1 eV.", "A label such as Ir1 counts that element's sites, in the structure's order.", "The formation energy is relative to bcc V, fcc Ir and fcc Al.", "Our list of phases has no other structure of this formula, so none was compared.", "r²SCAN can give a metal moments that are too large, or that the real one lacks, and can choose the wrong order."], "values": {"formation_energy_eV_per_atom": -0.93, "energy_above_hull_meV_per_atom": 35, "cohesive_energy_eV_per_atom": 6.38, "band_gap_eV": 0.0, "states_at_fermi_level_per_eV_per_atom": 0.16, "unenhanced_sommerfeld_coefficient_mJ_per_K2_per_mol_of_atoms": 0.38, "density_g_per_cm3": 13.66, "volume_Å3_per_atom": 13.56, "magnetic_order": "antiferromagnetic", "kind_of_order_is_decided_in_this_method": true, "net_moment_μB_per_formula_unit": 0.0, "formation_energy_with_spin_orbit_eV_per_atom": -0.905, "band_gap_with_spin_orbit_eV": 0.0, "states_at_fermi_level_with_spin_orbit_per_eV_per_atom": 0.17, "dimensions_of_bonding": 3, "is_polar": false, "nearest_neighbours_Å": {"Ir–Al": 2.58, "V–Ir": 2.62}, "neighbours": {"V": "8 Ir (4 at 2.62 and 4 at 2.63 Å) and 6 Al (4 at 2.97 and 2 at 3.01 Å)", "Ir1": "6 Al (2 at 2.58 and 4 at 2.59 Å), 2 V at 2.62 Å and 6 Ir (1 at 2.94, 4 at 3.02 and 1 at 3.08 Å)", "Ir2": "7 Al (1 at 2.58, 2 at 2.59 and 4 at 2.61 Å), 1 V at 2.63 Å and 6 Ir (3 at 2.97, 2 at 3.02 and 1 at 3.04 Å)", "Al1": "8 Ir (4 at 2.58 and 4 at 2.61 Å), 2 V at 3.01 Å and 4 Al at 3.01 Å", "Al2": "8 Ir (2 at 2.58 and 6 at 2.59 Å) and 6 Al (4 at 3.01 and 2 at 3.03 Å)", "Al3": "8 Ir (2 at 2.59 and 6 at 2.61 Å), 2 V at 2.97 Å and 4 Al (2 at 3.01 and 2 at 3.03 Å)"}, "lowest_mixture_of_other_formulas": [{"formula": "IrAl", "space_group": "Pm-3m", "share_of_atoms": 0.833, "formation_energy_eV_per_atom": -1.037, "structure_is_from": "the Materials Project"}, {"formula": "VIr", "space_group": "Cmmm", "share_of_atoms": 0.167, "formation_energy_eV_per_atom": -0.605, "structure_is_from": "the Materials Project"}], "energy_above_that_mixture_meV_per_atom": 35}, "structure": {"cell": {"a": 4.245, "b": 6.015, "c": 12.748}, "sites": [["V", "2a", 0, 0, 0], ["Ir", "4h", 0, 0.2441, 0.5], ["Ir", "8l", 0, 0.2531, 0.1686], ["Al", "2d", 0.5, 0, 0.5], ["Al", "4i", 0, 0, 0.3323], ["Al", "4j", 0.5, 0, 0.163]], "relaxed_in": "r²SCAN", "before_relaxation": {"source": "a calculated one from the Alexandria database", "space_group": "Immm", "cell": {"a": 4.173, "b": 6.382, "c": 12.528}, "sites": [["V", "2a", 0, 0, 0], ["Ir", "4h", 0, 0.2466, 0.5], ["Ir", "8l", 0, 0.2528, 0.1664], ["Al", "2d", 0.5, 0, 0.5], ["Al", "4i", 0, 0, 0.332], ["Al", "4j", 0.5, 0, 0.1643]]}}, "run_times": {"relaxation_and_ground_state": ["The learned potential PET-OMat, first guess at the structure, which DFT may not use (12 atoms): 9 s on 4 vCPUs (AMD EPYC).", "Our DFT code, r²SCAN single point, 3 runs (12 atoms): from 9 s (243 k-points, light settings) to 17 s (243 k-points, spin-polarised, light settings) on 4 vCPUs (AMD EPYC), summing to 37 s.", "Our DFT code, r²SCAN single point, 11 runs (spin-polarised): from 9 s (12 atoms, 320 k-points, light settings) to 33 s (24 atoms, 256 k-points) on 16 vCPUs (AMD EPYC), summing to 3.2 min.", "Our DFT code, r²SCAN relaxation, 5 runs (spin-polarised): from 13 s (12 atoms, 240 k-points, 4 steps) to 25 s (12 atoms, 243 k-points, 9 steps) on 16 vCPUs (AMD EPYC), summing to 1.8 min.", "Our DFT code, r²SCAN single point with band energies (24 atoms, 256 k-points, bands at 241 k-points, spin-polarised): 98 s on 16 vCPUs (AMD EPYC).", "Our DFT code, r²SCAN single point with density of states (24 atoms, 63 k-points, 504-point k-mesh for the density of states, spin-polarised): 47 s on 16 vCPUs (AMD EPYC).", "Our DFT code, r²SCAN+SOC single point with density of states (24 atoms, 63 k-points, 504-point k-mesh for the density of states): 2.4 min on 16 vCPUs (AMD EPYC).", "Together these used 2.7 vCPU-hours."]}}